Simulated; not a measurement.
{"reaction": "Ti(OMe)3(OtBu) → Ti(OMe)3 + OtBu", "what": "Loss of OtBu from (tert-butoxo)trimethoxotitanium as a radical, in the gas", "ligands": {"OMe": "methoxo", "OtBu": "tert-butoxo"}, "about": "Each species is calculated as one uncharged molecule in vacuum, in its lowest form found, whatever its form in a real solid, liquid or vapour. Molecules are chosen to fill series, and some have never been made.", "series": ["Loss of OtBu from M(OMe)3(OtBu) as a radical, in the gas", "Loss of X from Ti(OMe)3X as a radical, in the gas", "Loss of OtBu from Ti(OtBu)Z3 as a radical, in the gas"], "method": {"program": "The DFT code, in Gaussian basis sets, with all electrons and scalar relativity (X2C).", "structures": "Shapes, conformers and spins were searched with the learned potential OrbMol-v2. The lowest few of each spin were then relaxed in PBE0-D3(BJ), which also gave the harmonic vibrations. That used x2c-TZVPPall on C and H, and the energies' basis on other atoms.", "energies": "Single points on those structures, each with a search for lower electronic states, in x2c-TZVPPall (quadruple zeta from K on) with added diffuse functions, and with no counterpoise correction. Open shells are unrestricted, and so is a singlet where that lowers it. Each species has the spin that is lowest in ωB97M-V, which is the main method. ωB97M(2) is a double hybrid. Its second-order term can fail badly for a partly filled d shell, above all in the first row.", "CCSD(T)": "On restricted Hartree–Fock orbitals, in x2c-TZVPPall, plus MP2's change on going to x2c-QZVPPall with added diffuse functions. Hf to Hg instead have cc-pwCVTZ-PP and cc-pwCVQZ-PP, with core potentials. The valence is correlated, with any shells just under it, and the rest is frozen. It isn't extrapolated to a complete basis.", "thermal_terms": "An ideal gas at 1 bar, of rigid rotors with PBE0-D3(BJ)'s unscaled harmonic vibrations. The entropy of modes under about 100 cm⁻¹ is damped by Grimme's formula. Only one conformer counts, so entropies and free energies of floppy molecules are rough. All the methods share these terms, and the spin–orbit shift.", "charges_and_bond_orders": "Intrinsic charges and spin populations come from the DFT code's own form of intrinsic atomic orbitals, and bond orders are Wiberg–Mayer indices in similar orbitals.", "spin_orbit_coupling": "Only degenerate radicals' first-order lowering is counted, from their PBE0 orbitals, or for a free atom from the DFT code's built-in PBE atom."}, "check_against_measurements": "This reaction counts as unchecked, as the check had too few cases like it. On 30 measured transition metals' bond enthalpies (nearly all to F, Cl or methyl, and none of them to Zr or Hf), ωB97M-V is off by a mean of 18 kJ/mol (4.8%), and passes the marks that were set beforehand.", "check_of_the_search": "Of 139 random reactions that were searched again, with 2.5 times the effort and other random starts, 0 of 263 species and 2 of 32 saddles came out over 4 kJ/mol lower. The largest fall in a barrier was 41 kJ/mol (13%). The reaction enthalpies moved by a mean of 0.1 kJ/mol (0.04%). That leaves out 1 whose repeat hadn't ended.", "doubts": ["Some of these results are doubtful; see the notes after them."], "products_less_reactants": {"enthalpy_at_298_K_kJ_per_mol": {"ωB97M-V": 385.4, "PBE0-D3(BJ)": 384.8, "r²SCAN-D4": 405.7, "ωB97M(2)": 405.9, "CCSD(T)": 414.1}, "agreement": "The 5 values agree on its sign. They span 29 kJ/mol, or 8% of ωB97M-V's.", "its_parts_kJ_per_mol": {"ωB97M-V electronic energy": 395.1, "spin–orbit shift": -0.8, "PBE0-D3(BJ) zero-point energy": -10.4, "heating to 298 K": 1.4}, "PBE0-D3(BJ)_entropy_at_298_K_J_per_mol_K": 192, "ωB97M-V_Gibbs_energy_at_1_bar_kJ_per_mol": {"298 K": 328, "500 K": 286, "700 K": 244}, "D3(BJ)_dispersion's_part_of_PBE0's_value_kJ_per_mol": 19.8}, "the_broken_bond_in_PBE0-D3(BJ)": {"ligand": "OtBu", "distances_Å": {"Ti–O": 1.79}, "bond_order": 0.98, "relaxed_force_constant_N_per_m": 355, "ligand's_intrinsic_charge_e": -0.37, "ligand's_Bader_charge_e": -0.56, "electronic_energy_to_part_the_unrelaxed_fragments_kJ_per_mol": 456, "their_relaxation_afterwards_kJ_per_mol": {"the rest": -56, "the ligand": -5}}, "ceilings_on_the_rate": {"method": "A rough ceiling, as no path was searched: the equilibrium constant, times the rate at which the two products would rejoin if every collision of hard spheres 5 Å across did so, and at most kT/h. A barrier to rejoining, a change of spin or the need to line up makes the real rate lower, perhaps by powers of ten. It's the forward rate alone, in the high-pressure limit, so a small molecule at a reactor's pressure can be far slower, and a surface far faster. The rates aren't checked against measurements, and an error of 10 kJ/mol changes one 8-fold at 300 °C. The methods share their entropies, whose error can be tenfold too, and isn't in the spread.", "200 °C": {"log10_of_the_rate_per_s": {"ωB97M-V": -22.5, "PBE0-D3(BJ)": -22.4, "r²SCAN-D4": -24.7, "ωB97M(2)": -24.7, "CCSD(T)": -25.6}, "spread_across_methods_in_powers_of_ten": 3.2, "in_ωB97M-V": {"set_by": "the products' parting", "ΔH_kJ_per_mol": 384, "log10_of_the_prefactor_of_exp(−ΔH/RT)_per_s": 19.9}}, "300 °C": {"log10_of_the_rate_per_s": {"ωB97M-V": -15.0, "PBE0-D3(BJ)": -14.9, "r²SCAN-D4": -16.8, "ωB97M(2)": -16.9, "CCSD(T)": -17.6}, "spread_across_methods_in_powers_of_ten": 2.7, "in_ωB97M-V": {"set_by": "the products' parting", "ΔH_kJ_per_mol": 383, "log10_of_the_prefactor_of_exp(−ΔH/RT)_per_s": 19.9}}, "400 °C": {"log10_of_the_rate_per_s": {"ωB97M-V": -9.7, "PBE0-D3(BJ)": -9.7, "r²SCAN-D4": -11.3, "ωB97M(2)": -11.3, "CCSD(T)": -12.0}, "spread_across_methods_in_powers_of_ten": 2.3, "in_ωB97M-V": {"set_by": "the products' parting", "ΔH_kJ_per_mol": 381, "log10_of_the_prefactor_of_exp(−ΔH/RT)_per_s": 19.9}}}, "species": [{"species": "Ti(OMe)3(OtBu)", "name": "(tert-butoxo)trimethoxotitanium", "formula": "C7H18O4Ti", "spin": "singlet", "starts_relaxed": {"by the learned potential": 40, "by DFT, until clearly higher": 2}, "in_PBE0-D3(BJ)": {"bonds_to_the_centre": [{"ligand": "OMe", "count": 3, "distances_Å": {"Ti–O": 1.792}, "bond_order": 0.97, "relaxed_force_constant_N_per_m": 345, "ligand's_intrinsic_charge_e": -0.38}, {"ligand": "OtBu", "count": 1, "distances_Å": {"Ti–O": 1.79}, "bond_order": 0.98, "relaxed_force_constant_N_per_m": 355, "ligand's_intrinsic_charge_e": -0.37}], "angles_degrees": {"O–Ti–O": [109, 110]}, "centre's_charge_e": {"intrinsic": 1.5, "Bader": 2.32}, "dipole_moment_D": 0.31, "highest_filled_level_eV": -7.59, "orbital_gap_eV": 7.09, "zero_point_energy_kJ_per_mol": 657.5, "entropy_at_298_K_J_per_mol_K": 599, "strongest_harmonic_infrared_bands_[cm⁻¹,km/mol]": [[645, 365], [1040, 324], [1167, 467], [1191, 716], [1203, 332]], "atoms_Å": "Ti 0.000 0.000 0.000; C 0.986 -0.433 -2.841; O 0.585 0.219 -1.680; H 0.360 -0.122 -3.684; H 0.908 -1.521 -2.737; H 2.025 -0.182 -3.076; C 0.557 -2.687 1.291; O 0.010 -1.739 0.433; H 1.383 -2.267 1.876; H 0.939 -3.538 0.718; H -0.205 -3.057 1.984; C -2.624 1.447 -0.465; O -1.670 0.641 0.150; H -3.579 0.916 -0.528; H -2.780 2.362 0.116; H -2.318 1.731 -1.477; C 0.485 3.015 1.993; C 1.097 1.657 2.307; C 0.292 0.943 3.384; C 2.551 1.806 2.730; O 1.078 0.875 1.130; H -0.551 2.894 1.672; H 0.501 3.662 2.873; H 1.043 3.503 1.193; H -0.745 0.820 3.062; H 0.296 1.511 4.316; H 0.715 -0.044 3.580; H 2.988 0.826 2.924; H 2.631 2.408 3.637; H 3.125 2.289 1.939"}}, {"species": "Ti(OMe)3", "name": "trimethoxotitanium", "formula": "C3H9O3Ti", "spin": "doublet", "⟨S²⟩_in_ωB97M-V": 0.752, "starts_relaxed": {"by the learned potential": 32, "by DFT, until clearly higher": 1}, "in_PBE0-D3(BJ)": {"bonds_to_the_centre": [{"ligand": "OMe", "count": 3, "distances_Å": {"Ti–O": 1.791}, "bond_order": 0.95, "relaxed_force_constant_N_per_m": 405, "ligand's_intrinsic_charge_e": -0.42}], "angles_degrees": {"O–Ti–O": [120]}, "centre's_charge_e": {"intrinsic": 1.25, "Bader": 1.92}, "centre's_intrinsic_spin_population": 1.07, "dipole_moment_D": 0.03, "highest_filled_level_eV": -5.28, "orbital_gap_eV": 4.35, "zero_point_energy_kJ_per_mol": 325.9, "entropy_at_298_K_J_per_mol_K": 468, "strongest_harmonic_infrared_bands_[cm⁻¹,km/mol]": [[206, 29], [620, 308], [1226, 1595], [3004, 346], [3072, 224]], "atoms_Å": "Ti 0.000 0.000 0.000; C -2.949 -1.004 0.613; O -1.660 -0.564 0.366; H -2.949 -1.786 1.380; H -3.402 -1.415 -0.295; H -3.578 -0.181 0.968; C 1.342 -0.716 -2.787; O 0.753 -0.405 -1.573; H 0.824 -1.552 -3.268; H 2.392 -0.996 -2.649; H 1.306 0.144 -3.464; C 1.593 1.722 2.140; O 0.903 0.973 1.202; H 1.479 2.792 1.937; H 2.661 1.483 2.119; H 1.217 1.525 3.150"}}, {"species": "OtBu", "name": "tert-butoxyl radical", "formula": "C4H9O", "smiles": "CC(C)(C)[O]", "spin": "doublet", "⟨S²⟩_in_ωB97M-V": 0.754}], "notes_on_the_results": {"doubts": ["ωB97M-V's reaction energy is 29 kJ/mol below CCSD(T)'s 424 (both electronic), so the main value is unsure."]}, "run_times": ["search over shapes, conformers and spins, with the learned potential OrbMol-v2, 3 runs (14 to 30 atoms): 17 to 516 s each on 4 vCPUs (AMD EPYC, Intel Xeon).", "PBE0-D3(BJ) relaxations and vibrations, in the DFT code (30 atoms): 435 s on 16 vCPUs (AMD EPYC).", "single points in four functionals, with PBE0's charges and bond orders, in the DFT code (30 atoms): 217 s on 16 vCPUs (AMD EPYC).", "PBE0-D3(BJ) relaxations and vibrations, in the DFT code (16 atoms): 177 s on 8 vCPUs (AMD EPYC).", "single points in four functionals, with PBE0's charges and bond orders, in the DFT code (16 atoms): 165 s on 8 vCPUs (AMD EPYC).", "PBE0-D3(BJ) relaxations and vibrations, in the DFT code (14 atoms): 50 s on 4 vCPUs (AMD EPYC).", "single points in four functionals, with PBE0's charges and bond orders, in the DFT code (14 atoms): 85 s on 4 vCPUs (AMD EPYC).", "CCSD(T) in a triple-zeta basis, and MP2 in a quadruple-zeta one, in the DFT code (30 atoms): 42 s on one H200.", "CCSD(T) in a triple-zeta basis, and MP2 in a quadruple-zeta one, in the DFT code, in which at least one calculation stopped for want of memory (16 atoms): 215 s on 16 vCPUs (AMD EPYC).", "CCSD(T) in a triple-zeta basis, and MP2 in a quadruple-zeta one, in the DFT code (16 atoms): 926 s on 32 vCPUs (AMD EPYC).", "CCSD(T) in a triple-zeta basis, and MP2 in a quadruple-zeta one, in the DFT code (14 atoms): 158 s on 16 vCPUs (AMD EPYC).", "PBE0-D3(BJ) single points of the two unrelaxed fragments, in the DFT code (16 atoms): 18 s on 8 vCPUs (AMD EPYC)."]}